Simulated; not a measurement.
{"formula": "Hf6MnIr5", "space_group": "Immm", "property": "electric field gradients and quadrupole couplings", "method": {"name": "r²SCAN", "program": "dft", "known_error": "These runs use's own PAW data, which differ from the ground state's."}, "notes": ["The gradients are for atoms at rest. Vzz is the tensor's principal value of largest size. A coupling is the size of eQVzz/h, for the isotope's tabulated quadrupole moment Q (Stone, IAEA, INDC(NDS)-0833, 2021). A site's number counts its element's sites in the structure's order.", "Spin–orbit coupling is left out, which can move the gradients at and beside Hf and Ir. In our tests it moved some heavy elements' by next to nothing, and Bi's in Bi₂Se₃ by over half."], "caution": "Some of these results are doubtful; see the notes after them.", "values": {"sites": {"Hf1": {"Vzz_1e21_V_per_m2": 3.12, "asymmetry": 0.06, "isotope": "177Hf", "quadrupole_coupling_size_MHz": 254, "highest_NQR_line_MHz": 54.4}, "Hf2": {"Vzz_1e21_V_per_m2": -4.42, "asymmetry": 0.94, "isotope": "177Hf", "quadrupole_coupling_size_MHz": 360, "highest_NQR_line_MHz": 70.0}, "Mn": {"Vzz_1e21_V_per_m2": 0.99, "asymmetry": 0.98, "isotope": "55Mn", "quadrupole_coupling_size_MHz": 7.93, "highest_NQR_line_MHz": 2.1}, "Ir1": {"Vzz_1e21_V_per_m2": -18.1, "asymmetry": 0.2, "Vzz_axis": "along b", "isotope": "191Ir", "quadrupole_coupling_size_MHz": 357, "highest_NQR_line_MHz": 180}, "Ir2": {"Vzz_1e21_V_per_m2": 4.29, "asymmetry": 0.42, "Vzz_axis": "along b", "isotope": "191Ir", "quadrupole_coupling_size_MHz": 84.6, "highest_NQR_line_MHz": 43.6}, "Ir3": {"Vzz_1e21_V_per_m2": -4.1, "asymmetry": 0.67, "Vzz_axis": "along a", "isotope": "191Ir", "quadrupole_coupling_size_MHz": 80.8, "highest_NQR_line_MHz": 43.3}}}, "structure": {"cell": {"a": 4.596, "b": 6.392, "c": 14.056}, "sites": [["Hf", "4g", 0, 0.2502, 0], ["Hf", "8l", 0, 0.2477, 0.337], ["Mn", "2b", 0, 0.5, 0.5], ["Ir", "2c", 0.5, 0.5, 0], ["Ir", "4i", 0, 0, 0.1583], ["Ir", "4j", 0.5, 0, 0.318]], "relaxed_in": "r²SCAN", "starting_structure": "a calculated one from the Alexandria database"}, "ground_state": {"method": "r²SCAN", "program": "dft", "energy_above_hull_meV_per_atom": 85, "magnetic_order": "none"}, "notes_on_the_results": {"notes": ["At Ir2, a coarser mesh of k-points changes the gradient by 10%.", "At Ir3, a coarser mesh of k-points changes the gradient by 11%.", "By Löwdin's projections in the DFT code, Ir1's d orbitals hold 8.02 electrons, and dxy + dx²−y² − (dxz + dyz)/2 − dz² is +0.13, with z along the axis of Vzz; Ir2's d orbitals hold 7.96 electrons, and dxy + dx²−y² − (dxz + dyz)/2 − dz² is −0.05, with z along the axis of Vzz; Ir3's d orbitals hold 8.02 electrons, and dxy + dx²−y² − (dxz + dyz)/2 − dz² is −0.01, with z along the axis of Vzz. These counts move charge from anions to cations, so they compare only between sites with like neighbours, and to about 0.03 electron. A positive imbalance makes Vzz more positive, but uneven p orbitals, which aren't counted, often outweigh it.", "The gradient at Ir1, Ir2 and Ir3 is less sure than the known error says.", "At Hf1, Hf2 and Mn, a coarser mesh of k-points may change the gradient by up to a quarter, or by 0.04 × 10²¹ V/m² where it is small.", "Where the asymmetry is near 1, Vzz's sign and axis say little."]}, "run_times": {"this_property": ["r²SCAN single point with electric field gradients (12 atoms, 960 k-points): 4.3 min on 4 vCPUs (Intel Xeon).", "r²SCAN single point with electric field gradients on a coarser k-mesh as a check (12 atoms, 480 k-points): 31 s on 4 vCPUs (AMD EPYC).", "r²SCAN single point (12 atoms, 480 k-points): 40 s on 16 vCPUs (Intel Xeon).", "Together these used 30 vCPU-minutes."]}}